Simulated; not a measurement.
{"formula": "MnNi4Zn7", "space_group": "P-1", "property": "magnetic ground state among collinear orders", "method": {"name": "r²SCAN", "program": "dft", "known_error": "On metals of V to Ni other than oxides and halides in our tests, it told rightly whether a magnet has a net moment or is an antiferromagnet in 82 of 96, made strong magnets' net moments 14% too large on average, and gave moments to 13 of 22 that have no magnetic order. Its competing phases and elements may have used any of our builds. Put on one zero, their energies agreed within 0.13 meV per atom in nine of ten, but about one magnetic run in fifty ended in another state."}, "notes": ["The moments are spins alone, and a site's is that within a sphere whose radius is about 0.4 of its atom's shortest bond.", "A label such as Ni1 counts that element's sites, in the structure's order.", "Plain r²SCAN's moments in the antiferromagnetic metals that we tested were about right where the measured ones are large, but 1 to 2 μB too high where those are about 2 μB or less. Plain r²SCAN also gives moments, small or large, to many metals that have no magnetic order."], "caution": "Some of these results are doubtful; see the notes after them.", "values": {"magnetic_order": "antiferromagnetic", "kind_of_order_is_decided_in_this_method": true, "net_moment_μB_per_formula_unit": 0.0, "site_moments_μB": {"Mn": [3.62, -3.62], "Ni1": [0.04, -0.04], "Ni2": [0.3, -0.3]}, "list_of_orders": [{"order": "the ground state's order (spins opposed in none of the Mn–Mn pairs at 4.57 Å, all at 5.14 Å and half at 6.83 Å)", "energy_meV_per_magnetic_atom": -31}, {"order": "spins opposed in all of the Mn–Mn pairs at 4.57 Å, all at 5.14 Å and half at 6.83 Å", "energy_meV_per_magnetic_atom": -19.9}, {"order": "spins opposed in all of the Mn–Mn pairs at 4.57 Å, all at 5.14 Å and none at 6.83 Å", "energy_meV_per_magnetic_atom": -6.7}, {"order": "spins opposed in none of the Mn–Mn pairs at 4.57 Å, all at 5.14 Å and all at 6.83 Å", "energy_meV_per_magnetic_atom": -2.6}, {"order": "parallel spins", "energy_meV_per_magnetic_atom": 0}]}, "structure": {"cell": {"a": 4.554, "b": 5.161, "c": 6.828, "alpha": 78.43, "beta": 71.45, "gamma": 89.48}, "sites": [["Mn", "1a", 0, 0, 0], ["Ni", "2i", 0.169, 0.4218, 0.3261], ["Ni", "2i", 0.324, 0.8417, 0.6719], ["Zn", "1c", 0, 0.5, 0], ["Zn", "2i", 0.1754, 0.9133, 0.3461], ["Zn", "2i", 0.3273, 0.3421, 0.6523], ["Zn", "2i", 0.4977, 0.2534, 0.0082]], "relaxed_in": "r²SCAN", "starting_structure": "a calculated one from the Alexandria database"}, "ground_state": {"method": "r²SCAN", "program": "dft", "energy_above_hull_meV_per_atom": 99}, "notes_on_the_results": {"notes": ["By their coarse meshes of k-points, the list's energies can be several meV off.", "Spins are parallel out to 4.55 Å, and opposed in all of the Mn–Mn pairs at 5.16 Å and in none at 6.83 Å. The spins form alternating (010) layers, 5.0 Å apart.", "This is the lowest state found from eight collinear starts. The list's distances and energies, per Mn, are from rougher runs with fewer k-points, on the structure relaxed from parallel spins. With the two compared states relaxed and with the full k-points, this state lies 33 meV per Mn below parallel spins. The list leaves out further states, from −0.2 up."]}}